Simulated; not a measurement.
{"formula": "CoAs2Te2O10", "space_group": "P-1", "property": "Bader charges", "method": {"name": "r²SCAN+U (U = 2.3 eV on Co), with Bader's analysis of the density", "program": "our DFT code", "known_error": "In our tests on over 100 crystals, our DFT code's and VASP's mean charges of an element differed by 0.01 e in the median, and by about 0.3 e at most, in perchlorates, where our DFT code's match a calculation with all the electrons."}, "notes": ["A Bader charge is not an oxidation state: in a salt it's usually smaller, and in an alloy it also counts how the atoms share the space.", "Our own script averages the atoms' charges, and gives any maximum of the density on a bond between two like atoms of a non-metal or metalloid to those atoms.", "The values leave out spin–orbit coupling.", "The remaining notes are on the crystal's structure and ground state.", "In our tests on oxides, the gap in r²SCAN with a U missed measured ones by 0.5 eV on average, and was about as often too wide as too narrow.", "r²SCAN+U can choose the wrong magnetic order, or give one to a crystal that really has none."], "structure": {"cell": {"a": 4.759, "b": 6.27, "c": 6.301, "alpha": 88.6, "beta": 68.58, "gamma": 74.76}, "sites": [["Co", "1a", 0, 0, 0], ["As", "2i", 0.3369, 0.8881, 0.3994], ["Te", "2i", 0.262, 0.4106, 0.1947], ["O", "2i", 0.0144, 0.0299, 0.3116], ["O", "2i", 0.2645, 0.62, 0.4171], ["O", "2i", 0.2899, 0.6508, 0.9597], ["O", "2i", 0.358, 0.1673, 0.8693], ["O", "2i", 0.4067, 0.1727, 0.4303]], "relaxed_in": "r²SCAN+U (U = 2.3 eV on Co)", "starting_structure": "a calculated one from the Open Quantum Materials Database"}, "values": {"mean_charges_e": {"Co": 1.48, "As": 2.86, "Te": 2.5, "O": -1.22}, "mean_basin_volumes_Å3": {"Co": 9.2, "As": 6.0, "Te": 14.7, "O": 11.8}}, "ground_state": {"method": "r²SCAN+U", "program": "our DFT code", "energy_above_hull_meV_per_atom": 62, "magnetic_order": "antiferromagnetic"}, "run_times": {"this_property": ["Our DFT code, r²SCAN+U single point with Bader charges (30 atoms, 120 k-points, spin-polarised): 2.3 min on 16 vCPUs (AMD EPYC)."]}}